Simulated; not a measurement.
{"formula": "BaAl2Si2O8", "space_group": "P2_1/c", "property": "Seebeck coefficient against doping and temperature", "of": {"carriers": "holes"}, "method": {"name": "Boltzmann equation at a constant relaxation time, on HSE06's bands with spin–orbit coupling, as our own script fitted them to its levels and r²SCAN's", "program": "The DFT code and BoltzTraP2 26.3.1", "known_error": "In our only tests with gaps over 1 eV in r²SCAN, on three oxides and TiCoSb, whose gaps reach 2.2 eV, it fell short of all 14 measured coefficients, typically by a third. Our checks add no k-points between the lines that a note describes, so a value can occasionally be off by several times what they show, above all where many bands cross near an edge, as in a supercell."}, "notes": ["Each mass is that of one parabolic band with as many holes and the same conductivity or Seebeck coefficient.", "The values without an axis are for grains of all orientations side by side. In so low a symmetry the axes are the conductivity's principal ones, which are found anew at each doping and temperature.", "While one sign of carrier conducts, the coefficient depends on how the relaxation time changes with energy, and not on its length. The second set of values has scattering in proportion to the density of states, which in doped crystals missed measurements by more, nearly always falling short, and sometimes had the wrong sign.", "Doping only moves the Fermi level in the static crystal's bands, which is crude at 10²¹ per cm³. Phonon drag and polarons are left out, and whether the crystal can be so doped or so heated isn't calculated.", "The remaining notes are on the crystal's structure and ground state.", "The gap in r²SCAN is typically 20 to 30% too narrow, by our tests."], "caution": "Some of these results are doubtful; see the notes after them.", "structure": {"cell": {"a": 8.588, "b": 9.606, "c": 9.078, "beta": 90.17}, "sites": [["Ba", "4e", 0.249, 0.0887, 0.1028], ["Al", "4e", 0.0724, 0.6932, 0.0638], ["Al", "4e", 0.4306, 0.0785, 0.7246], ["Si", "4e", 0.0628, 0.0834, 0.7321], ["Si", "4e", 0.4409, 0.6988, 0.0684], ["O", "4e", 0.0039, 0.5727, 0.1945], ["O", "4e", 0.0456, 0.6364, 0.6315], ["O", "4e", 0.0502, 0.1849, 0.5905], ["O", "4e", 0.2408, 0.0885, 0.794], ["O", "4e", 0.265, 0.6646, 0.0199], ["O", "4e", 0.4404, 0.1846, 0.57], ["O", "4e", 0.4558, 0.6407, 0.6278], ["O", "4e", 0.4993, 0.5903, 0.1962]], "relaxed_in": "r²SCAN", "starting_structure": "a measured one from the Crystallography Open Database"}, "values": {"net_doping_per_cm3": [1e+18, 1e+19, 1e+20, 1e+21], "seebeck_coefficient_microvolt_per_K": {"300 K": [776, 577, 379, 178], "600 K": [837, 639, 440, 243], "900 K": [862, 664, 466, 266]}, "seebeck_coefficient_with_scattering_by_density_of_states_microvolt_per_K": {"300 K": [816, 618, 420, 226], "600 K": [875, 676, 478, 279], "900 K": [887, 688, 490, 288]}, "seebeck_coefficient_by_axis_microvolt_per_K": {"best conducting": {"300 K": [750, 551, 352, 146], "600 K": [882, 684, 486, 291], "900 K": [886, 688, 489, 286]}, "second": {"300 K": [765, 567, 368, 162], "600 K": [804, 606, 406, 199], "900 K": [832, 634, 436, 238]}, "third": {"300 K": [846, 648, 450, 259], "600 K": [803, 605, 406, 206], "900 K": [845, 646, 448, 251]}}, "conductivity_over_relaxation_time_1e18_per_ohm_m_s": {"300 K": [0.00079, 0.0079, 0.078, 0.69], "600 K": [0.00059, 0.0059, 0.059, 0.56], "900 K": [0.00053, 0.0053, 0.053, 0.51]}, "conductivity_over_relaxation_time_by_axis_1e18_per_ohm_m_s": {"best conducting": {"300 K": [0.0011, 0.011, 0.11, 0.9], "600 K": [0.00075, 0.0075, 0.075, 0.77], "900 K": [0.0008, 0.008, 0.08, 0.81]}, "second": {"300 K": [0.00077, 0.0076, 0.076, 0.67], "600 K": [0.00055, 0.0055, 0.055, 0.49], "900 K": [0.00042, 0.0042, 0.042, 0.39]}, "third": {"300 K": [0.00051, 0.0051, 0.051, 0.5], "600 K": [0.00047, 0.0047, 0.046, 0.42], "900 K": [0.00037, 0.0037, 0.036, 0.34]}}, "fermi_level_below_the_valence_band_top_eV": {"300 K": [-0.2, -0.14, -0.08, -0.01], "600 K": [-0.43, -0.31, -0.19, -0.06], "900 K": [-0.66, -0.48, -0.3, -0.12]}, "conductivity_mass_in_electron_masses": {"300 K": [36, 36, 36, 41], "600 K": [48, 48, 48, 50], "900 K": [53, 53, 54, 55]}, "seebeck_mass_in_electron_masses": {"300 K": [8.9, 8.9, 8.8, 7.9], "600 K": [7.1, 7.1, 7.1, 6.9], "900 K": [5.8, 5.8, 5.8, 5.6]}, "highest_power_factor_over_relaxation_time_1e10_W_per_m_K2_s": {"300 K": 2.2, "600 K": 3.3, "900 K": 3.7}, "doping_at_that_power_factor_per_cm3": {"300 K": 8e+20, "600 K": 1e+21, "900 K": 1e+21}, "seebeck_coefficient_at_that_power_factor_microvolt_per_K": {"300 K": 195, "600 K": 243, "900 K": 266}, "gap_of_these_bands_eV": 6.7}, "ground_state": {"method": "r²SCAN", "program": "dft", "energy_above_hull_meV_per_atom": 0, "magnetic_order": "none"}, "notes_on_the_results": {"notes": ["The holes are so heavy that they may hop rather than move in bands, which the calculation assumes.", "The bands are r²SCAN's, corrected by a fit to HSE06's own levels at 35 k-points. Near the edges the fit misses a point that is left out of it by about 1 meV, on average.", "The bands have a gap of 6.70 eV, against a gap of 5.58 eV in r²SCAN with spin–orbit coupling.", "Within 0.3 eV of their top, the valence bands have maxima at the zone-boundary point k = (0.5, 0.5, 0) (one valley, shared by 2 bands), at the zone-boundary point k = (0.5, 0, 0) (one valley, 0.05 eV lower), at the zone-boundary point k = (0.5, 0, −0.5) (one valley, 0.09 eV lower) and at the zone-boundary point k = (0, 0.5, 0) (one valley, 0.22 eV lower). Here k is in the reciprocal axes of the conventional cell. Valleys with a barrier of under 15 meV between them count as one. Where two bands cross, the interpolation can make the crossing look like a valley.", "The sums count the calculated bands' states within 1.2 eV of the band edges, with BoltzTraP2's limit on the Fermi function's argument (fd._FD_XMAX) set to 60. For the second set, our script finds the mean squared velocity at each energy in bins of 0.005 meV, on up to eight randomly shifted k-meshes.", "BoltzTraP2 interpolated the bands from 338 k-points that symmetry leaves distinct, and misses further points near the edges by about 1 meV. The crystal's lattice planes lie up to 9.6 Å apart, so each k-point near a band edge was put on a line of 12 across the zone, at right angles to those planes. As a check, the sums were repeated with lines of half as many, and with a Fourier series that is smoother from one line to the next, each time with other random shifts. That changes the given tables of Seebeck coefficients and conductivities by 2% or less, with a coefficient's size taken as at least 86 μV/K and at most 500.", "The highest power factor is sought among the dopings of 10¹⁷ to 10²¹ per cm³ that give the coefficient the carriers' own sign, and leave the Fermi level within 0.5 eV of the gap. At 600 and 900 K it is still rising at one of those limits."]}, "run_times": {"this_property": ["r²SCAN+SOC single point with band energies, 5 runs (52 atoms, 16 k-points): from 44 s (bands at 5 k-points) to 5.1 min (bands at 39 k-points) on 16 vCPUs, summing to 13 min.", "Gaussian-process model of a hybrid's correction to the bands, 3 runs: 1 s each on 4 vCPUs (AMD EPYC), summing to 3 s.", "HSE06+SOC single point with band energies, 5 runs (52 atoms, 8 k-points, bands at 6 k-points, light settings): 17 to 23 min each on 8 vCPUs (Intel Xeon), summing to 1.7 h.", "r²SCAN+SOC single point with band energies, 5 runs (52 atoms, 16 k-points): from 2.3 min (bands at 46 k-points) to 3.2 min (bands at 47 k-points) on 16 vCPUs (Intel Xeon), summing to 14 min.", "BoltzTraP2, band interpolation and Boltzmann transport, 3 runs (52 atoms, 30 bands): from 24 s to 28 s (both of those: 338 irreducible k-points) on 4 vCPUs (AMD EPYC), summing to 79 s.", "BoltzTraP2, band interpolation and search for valleys (52 atoms, 30 bands, 112 irreducible k-points): 3 s on 4 vCPUs (AMD EPYC).", "Together these used 21 vCPU-hours."]}}